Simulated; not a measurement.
{"formula": "La2Pd2Al", "space_group": "C2/c", "property": "Bader charges", "method": {"name": "r²SCAN, with Bader's analysis of the density", "program": "our DFT code", "known_error": "In our tests on over 100 crystals, our DFT code's and VASP's mean charges of an element differed by 0.01 e in the median, and by about 0.3 e at most, in perchlorates, where our DFT code's match a calculation with all the electrons."}, "notes": ["A Bader charge is not an oxidation state: in a salt it's usually smaller, and in an alloy it also counts how the atoms share the space.", "Our own script averages the atoms' charges, and gives any maximum of the density on a bond between two like atoms of a non-metal or metalloid to those atoms.", "Electrons between the atoms, as in an electride, count as an atom's unless the density has a maximum there."], "caution": "The crystal's structure or ground state is in some doubt; see the notes after the results.", "values": {"mean_charges_e": {"La": 1.32, "Pd": -1.46, "Al": 0.29}, "mean_basin_volumes_Å3": {"La": 23.4, "Pd": 25.3, "Al": 18.8}}, "structure": {"cell": {"a": 10.074, "b": 5.777, "c": 8.264, "beta": 104.93}, "sites": [["La", "8f", 0.1489, 0.1466, 0.1496], ["Pd", "8f", 0.1286, 0.3703, 0.5017], ["Al", "4e", 0, 0.648, 0.25]], "relaxed_in": "r²SCAN", "starting_structure": "a calculated one from the Alexandria database"}, "ground_state": {"method": "r²SCAN", "program": "our DFT code", "energy_above_hull_meV_per_atom": 16, "magnetic_order": "none"}, "notes_on_the_results": {"notes": ["The remaining notes are on the crystal's structure and ground state.", "Learned potentials relaxed some other structures of this formula and put them higher, and DFT didn't calculate them, so one may still be lower."]}, "run_times": {"this_property": ["Our DFT code, r²SCAN single point with Bader charges (10 atoms, 405 k-points): 13 s on 16 vCPUs (AMD EPYC)."]}}